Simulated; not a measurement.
{"formula": "NaBiWO4(SeO4)", "space_group": "I-4", "property": "refractive index and optical absorption", "method": {"name": "r²SCAN with spin–orbit coupling, by independent particles, with the shift that would give HSE06's gap without the coupling, and without excitons, local fields or phonons", "program": "dft", "known_error": "In our tests it missed 15 measured gaps of compounds of Tl, Pb or Bi by 0.4 eV on average, mostly too low, and eight refractive indices were 4% too high."}, "notes": ["Each transition is smeared by 0.1 eV, which limits how well an onset is placed.", "The onsets share the error of HSE06's gap. In our tests on 35 oxides of early transition metals to which it gave over 4 eV, HSE06's gap was always wider than the measured one, mostly an edge of absorption, by 1.0 eV on average.", "The remaining notes are on the crystal's structure and ground state.", "With spin–orbit coupling a gap in r²SCAN is usually too narrow, so it needn't be nearer the real one than the gap without."], "structure": {"cell": {"a": 5.202, "c": 11.557}, "sites": [["Na", "2a", 0, 0, 0], ["Bi", "2c", 0, 0.5, 0.25], ["W", "2b", 0, 0, 0.5], ["Se", "2d", 0, 0.5, 0.75], ["O", "8g", 0.1345, 0.2542, 0.4154], ["O", "8g", 0.1457, 0.7211, 0.8293]], "relaxed_in": "r²SCAN", "starting_structure": "a calculated one from the Open Quantum Materials Database"}, "values": {"refractive_index_at_long_wavelengths": 2.07, "electronic_permittivity": 4.29, "refractive_index_at_589_nm": 2.13, "refractive_index_at_589_nm_by_polarisation": {"across c": 2.13, "along c": 2.12}, "birefringence_at_long_wavelengths": 0.008, "birefringence_at_589_nm": 0.01, "abbe_number": 25, "onset_of_direct_absorption_at_1_per_μm_eV": 4.45, "onset_above_band_gap_eV": 0.14, "onset_of_direct_absorption_at_10_per_μm_eV": 4.48, "direct_absorption_at_589_nm_per_μm": 0, "efficiency_of_an_ideal_solar_cell_0.5_μm_thick_by_direct_absorption_percent": 0.0}, "ground_state": {"method": "r²SCAN", "program": "dft", "energy_above_hull_meV_per_atom": 0, "magnetic_order": "none"}, "notes_on_the_results": {"notes": ["Every transition is moved up by 0.93 eV, which without the coupling would make the least direct gap 5.14 eV, as in HSE06. The coupling narrows r²SCAN's least direct gap by 0.70 eV, to 3.52 eV, which the shift makes 4.45 eV. It narrows r²SCAN's band gap by 0.80 eV, and the same change turns the 5.11 eV in HSE06 into 4.31 eV.", "Up to 11 eV, the mean ε₂, smoothed by 0.1 eV, has peaks of 5.3 at 6.8 eV and 4.5 at 10.2 eV.", "Without the coupling, by the same functional and shift, absorption would reach 1 per μm at 5.14 eV, which is 0.03 eV above its band gap of 5.11 eV; the index at 589 nm would be 2.09; the Abbe number would be 29.4; a film's efficiency would be 0.0%.", "The remaining notes are on the crystal's structure and ground state.", "Without spin–orbit coupling, a wide gap in r²SCAN of an oxide of Bi is typically within about 10% of the measured edge of absorption."]}, "run_times": {"this_property": ["r²SCAN single point (12 atoms, 75 k-points): 6 s on 4 vCPUs (AMD EPYC).", "HSE06 single point with band energies (12 atoms, 32 k-points, bands at 3 k-points): 19 s on 16 vCPUs (Intel Xeon).", "r²SCAN+SOC single point with band energies (12 atoms, 75 k-points, with a search for the band edges over many further k-points): 9 s on 16 vCPUs (AMD EPYC).", "r²SCAN+SOC single point with independent-particle optics (12 atoms, 5×5×5 k-mesh, 20×20×20 k-mesh for the optics, 182 bands): 13 min on 16 vCPUs (AMD EPYC).", "r²SCAN single point with independent-particle optics (12 atoms, 5×5×5 k-mesh, 20×20×20 k-mesh for the optics, 91 bands): 2.0 min on 16 vCPUs (AMD EPYC).", "r²SCAN single point with independent-particle optics (12 atoms, 128 k-points, 91 bands, k·p interpolation between the k-points): 25 s on 4 vCPUs (AMD EPYC).", "Together these used 4.3 vCPU-hours."]}}